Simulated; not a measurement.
{"formula": "Rh4AsP", "space_group": "P4/mmm", "property": "orbital make-up of the electronic states", "method": {"name": "r²SCAN, with Löwdin's projections of the states", "program": "our DFT code", "known_error": "In our tests on 61 crystals, our DFT code and VASP agreed within 0.05 eV on a centre and 1 point on a share nine times in ten, but another choice of orbitals often changes a share by 10 to 60% of itself, and typically moves a centre by 0.1 eV, or by 0.3 for an early metal's d and 0.7 for a metal's p."}, "notes": ["Our DFT code projects the states on free atoms' orbitals, made orthogonal by Löwdin's method, and our own script averages over energy, so counts and shares are approximate.", "A shell's centre is the mean energy of the middle 80% of its filled states, over all its element's atoms, and its marks are the means around their 10% and 90% points. Its count includes its share of the bonds, so a formally empty shell has one too.", "Energies are from the Fermi level, and states are counted down to −12 eV, or −17 for As 4s, As 4p and P 3p. A shell may have gaps between its marks, so its centre is a mean and needn't be a level. Weight in a distant band can pull a mark far out, and the centre too.", "Densities of states are of both spins, and are converged to about 5%, except beside narrow peaks and in dips. Those at the Fermi level are averaged over about 0.1 eV, so beside a steep edge they take in its tail.", "The rest of the states lies in shells that aren't named, such as most elements' outer s, or in no orbital, as between the atoms. Most metals' empty p shells aren't projected on, so their neighbours' counts and shares take in part of that weight."], "values": {"filled_shells": {"Rh 4d": {"electrons_per_atom": 8.2, "centre_eV": -2.81, "lower_mark_eV": -5.6, "upper_mark_eV": -0.9}, "As 4s": {"electrons_per_atom": 1.5, "centre_eV": -12.78, "lower_mark_eV": -13.3, "upper_mark_eV": -7.3}, "As 4p": {"electrons_per_atom": 3.3, "centre_eV": -5.46, "lower_mark_eV": -6.8, "upper_mark_eV": -2.4}, "P 3p": {"electrons_per_atom": 3.3, "centre_eV": -5.67, "lower_mark_eV": -6.9, "upper_mark_eV": -2.6}}, "states_at_the_fermi_level_per_eV_per_atom": 0.32, "mean_states_per_eV_per_atom_in_ranges_from_the_fermi_level": {"−1.5 to 0 eV": 0.94, "−0.3 to 0 eV": 0.38, "0 to 0.3 eV": 0.3, "0 to 1.5 eV": 0.34}, "shares_at_the_fermi_level_percent": {"Rh 4d": 75, "As 4p": 7, "P 3p": 7, "As 4s": 2, "the rest": 10}, "states_at_the_fermi_level_per_eV_per_atom_of_its_element": {"Rh 4d": 0.36, "As 4s": 0.035, "As 4p": 0.13, "P 3p": 0.13}}, "structure": {"cell": {"a": 3.954, "c": 5.62}, "sites": [["Rh", "4i", 0, 0.5, 0.2584], ["As", "1a", 0, 0, 0], ["P", "1d", 0.5, 0.5, 0.5]], "relaxed_in": "r²SCAN", "starting_structure": "a calculated one from the Open Quantum Materials Database"}, "ground_state": {"method": "r²SCAN", "program": "our DFT code", "energy_above_hull_meV_per_atom": 11, "magnetic_order": "none"}, "notes_on_the_results": {"notes": ["Within 1.5 eV of the Fermi level the density of states, per eV and atom and averaged over about 0.1 eV, is highest (1.58) at −1.05 eV. It stays above half of that from −2.68 to −0.63 eV, which reaches beyond those 1.5 eV. Within 1.5 eV of the Fermi level it is lowest (0.18) at +0.80 eV."]}, "run_times": {"this_property": ["Our DFT code, r²SCAN single point with density of states (6 atoms, 567 k-points, 3,468-point k-mesh for the density of states): 29 s on 4 vCPUs (AMD EPYC)."]}}